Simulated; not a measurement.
{"formula": "Li2AcPuF8", "space_group": "I-4", "property": "magnetic ordering temperature, exchange couplings and magnons", "method": {"name": "r²SCAN+U (U = 1 eV on Pu) fit to collinear orders' energies, with a classical Monte Carlo", "program": "The DFT code and UppASD 6.0.2", "known_error": "Our tests had too few crystals with such spins to give its error."}, "notes": ["These values belong to the calculated collinear order, which may well not be the real one, and another order would have others.", "The couplings are from the energies of collinear orders, with the relaxed crystal held. 6 runs were made, in cells of up to 24 atoms. The k-meshes have 30 to 36 points. The order's distortion, which is averaged out of the structure, is left out of these runs too. It lowers the calculated order, so the model can understate that order's stability and its ordering temperature.", "The remaining notes are on the crystal's structure and ground state.", "With spin–orbit coupling a gap in r²SCAN+U is usually too narrow, so it needn't be nearer the real one than the gap without.", "r²SCAN+U can choose the wrong magnetic order, or give one to a crystal that really has none."], "caution": "The crystal's structure or ground state is in some doubt; see the notes after the results.", "structure": {"cell": {"a": 5.333, "c": 11.791}, "sites": [["Li", "2a", 0, 0, 0], ["Li", "2c", 0, 0.5, 0.25], ["Ac", "2b", 0, 0, 0.5], ["Pu", "2d", 0, 0.5, 0.75], ["F", "8g", 0.1404, 0.2691, 0.9162], ["F", "8g", 0.1579, 0.7714, 0.3263]], "relaxed_in": "r²SCAN+U (U = 1 eV on Pu)", "starting_structure": "a calculated one from the Alexandria database"}, "values": {"curie_temperature_K": null}, "ground_state": {"method": "r²SCAN+U", "program": "dft", "energy_above_hull_meV_per_atom": 64, "magnetic_order": "ferromagnetic", "kind_of_order_is_decided_in_this_method": false}, "notes_on_the_results": {"notes": ["Because of the f moments of Pu, none of the figures below is given as a value.", "They are fitted to E = −Σ J e·e over pairs of unit vectors, so a positive J favours parallel spins. There are 3 couplings, out to 7.5 Å, which take in those of longer bonds. They have as many terms as there are energies, so nothing tests the fit. The spins are Pu 5.0 μB, by the orders' net moments. Spin–orbit coupling is left out, and the functional describes the f moments of Pu badly, so what follows may be far from the truth.", "No coupling reaches 0.01 meV, so its spins are as good as free, and there are no values.", "The remaining notes are on the crystal's structure and ground state.", "The ground state's moments on plutonium are the spins alone, without the orbital moments that spin–orbit coupling brings. The real moments on plutonium, and their order, may be quite different, or they may vanish.", "The magnetic order is undecided, since the lowest states are too close to rank with confidence.", "An order of the f orbitals strains the crystal by up to 0.3% and shifts atoms by up to 0.03 Å, which is averaged out in the structure that is given."]}, "run_times": {"this_property": ["r²SCAN+U single point, 4 runs (24 atoms, spin-polarised): from 64 s (30 k-points) to 6.0 min (36 k-points) on 16 vCPUs (Intel Xeon), summing to 10 min.", "r²SCAN+U single point, 2 runs (24 atoms, 36 k-points, spin-polarised): 8.3 to 9.2 min each on 4 vCPUs (Intel Xeon).", "Together these used 3.9 vCPU-hours."]}}